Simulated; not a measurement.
{"formula": "KUO2(CO3)", "space_group": "P6_3/mmc", "property": "effective masses", "method": {"name": "r²SCAN+U without spin–orbit coupling or phonons, as the bare bands' conductivity masses, averaged over each edge's carriers at 300 K", "program": "The DFT code and BoltzTraP2 26.3.1"}, "notes": ["A carrier's mass is the harmonic mean over directions.", "The distance to the next band is the least at one k-point, among the states within 0.1 eV of the edge.", "The masses are averaged over magnetic domains.", "The moments are held in their order, which a real crystal may have lost at 300 K. Another order, even of nearly the same energy, can halve or double a heavy mass.", "Values are capped at 50 mₑ. A heavier mass is only rough, and the interpolation's noise can make it far too light.", "These masses can depend strongly on the U, and with the same U two codes differed by a quarter in one of our tests. Real carriers in such a crystal may hop as small polarons, which are left out.", "In reality an actinide's 5f bands are much changed by spin–orbit coupling and by correlation, which are left out, so the figures for any edge that is made of them are only a rough guide.", "The remaining notes are on the crystal's structure and ground state.", "The ground state's moments on uranium are the spins alone, without the orbital moments that spin–orbit coupling brings. The real moments on uranium, and their order, may be quite different, or they may vanish.", "In our tests on UO₂, CeO₂ and CeF₃, the gap in r²SCAN+U was about 1 to 3 eV too narrow (against the measured gaps in Chen and Kaltsoyannis, J. Phys. Chem. C 126, 11426, 2022; Lukens et al., Chemical Science, 2023; and Itoh et al., Journal of Luminescence, 2009).", "With spin–orbit coupling a gap in r²SCAN+U is usually too narrow, so it needn't be nearer the real one than the gap without.", "r²SCAN+U can choose the wrong magnetic order, or give one to a crystal that really has none."], "caution": "Some of these results are doubtful; see the notes after them.", "structure": {"cell": {"a": 5.123, "c": 10.176}, "sites": [["K", "2a", 0, 0, 0], ["U", "2c", "1/3", "2/3", 0.25], ["C", "2d", "1/3", "2/3", 0.75], ["O", "4f", "1/3", "2/3", 0.07], ["O", "6h", 0.8114, 0.6228, 0.25]], "relaxed_in": "r²SCAN+U (U = 1 eV on uranium)", "starting_structure": "a guess, made by putting other elements into another crystal's structure, and relaxing or resizing it with learned potentials"}, "values": {"electron_mass_mₑ": "over 50", "electron_masses_by_direction_mₑ": {"in the ab plane": "over 50", "along c": "over 50"}, "electron_density_of_states_mass_mₑ": 43, "effective_density_of_conduction_states_at_300_K_per_cm3": 7e+21, "distance_to_the_next_conduction_band_of_its_spin_eV": 0.0, "hole_mass_mₑ": "over 50", "hole_masses_by_direction_mₑ": {"in the ab plane": "over 50", "along c": "over 50"}, "hole_density_of_states_mass_mₑ": 34, "effective_density_of_valence_states_at_300_K_per_cm3": 4.9e+21, "distance_to_the_next_valence_band_of_its_spin_eV": 0.0}, "ground_state": {"method": "r²SCAN+U", "program": "dft", "energy_above_hull_meV_per_atom": 7, "magnetic_order": "antiferromagnetic"}, "notes_on_the_results": {"notes": ["Electrons: 670 mₑ in the ab plane and 8300 along c, with a harmonic mean of 970. Their density-of-states mass, with all bands and valleys, is 42.5 mₑ. Two bands of one spin meet at the edge, to within 5 meV.", "Holes: 180 mₑ in the ab plane and 34000 along c, with a harmonic mean of 270. Their density-of-states mass, with all bands and valleys, is 33.6 mₑ. Two bands of one spin meet at the edge, to within 5 meV.", "HSE06 puts a band edge in another valley, so the masses may differ from these.", "The gap of these bands, 1.90 eV, is well under HSE06's, 3.27, so their edges may be other states than the real ones, or have other shapes.", "The magnetic cell is twice as large as the crystal's primitive cell. That folds the bands, so the next band can be the same one, brought from another wavevector.", "The remaining notes are on the crystal's structure and ground state.", "An order of the f orbitals strains the crystal by up to 0.4% and shifts atoms by up to 0.01 Å, which is averaged out in the structure that is given."], "on_the_method": {"known_error": "We have no test on magnets or on bands as narrow as its electrons' and holes', whose masses depend strongly on the functional and the U, and whose real carriers often hop as small polarons."}}, "run_times": {"this_property": ["r²SCAN+U single point with band energies, 5 runs (32 atoms, 96 k-points, spin-polarised): from 46 s (bands at 1 k-point) to 5.2 min (bands at 320 k-points) on 16 vCPUs (Intel Xeon), summing to 12 min.", "BoltzTraP2, band interpolation and Boltzmann transport (32 atoms, 12 bands, 40 irreducible k-points): 5 s on 4 vCPUs (Intel Xeon).", "Together these used 3.2 vCPU-hours."]}}